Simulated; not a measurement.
{"formula": "AuSn2S", "space_group": "R-3m", "property": "relaxed structure and formation energy", "method": {"name": "r²SCAN", "program": "dft", "known_error": "On compounds other than oxides and halides in our tests, it missed measured formation enthalpies by 0.06 eV per atom and volumes by 1.6% on average. Its competing phases and elements may have used any of our builds. Put on one zero, their energies agreed within 0.13 meV per atom in nine of ten, but about one magnetic run in fifty ended in another state."}, "notes": ["A learned potential took the relaxation's first steps, and DFT finished it. No distortion of lower symmetry was looked for, except any that an order of spins or orbitals brings, so the crystal may be unstable against one.", "The values with spin–orbit coupling rest on a further run, with no atom moved. All the others leave it out.", "The hull is built from a list of measured and predicted phases of these elements, in the same method. Most of those were relaxed by a learned potential and then loosely by DFT, which in a few left the potential's cell as it was.", "In our tests the cohesive energies of 22 transition metals missed by 0.4 eV per atom on average, and a compound carries its elements' errors in proportion.", "The states at the Fermi level are averaged over about 0.1 eV.", "The formation energy is relative to fcc Au, grey Sn and orthorhombic S₈.", "Our list of phases has no other structure of this formula, so none was compared."], "values": {"formation_energy_eV_per_atom": -0.207, "energy_above_hull_meV_per_atom": 102, "cohesive_energy_eV_per_atom": 3.43, "band_gap_eV": 0.0, "states_at_fermi_level_per_eV_per_atom": 0.39, "unenhanced_sommerfeld_coefficient_mJ_per_K2_per_mol_of_atoms": 0.92, "density_g_per_cm3": 8.46, "volume_Å3_per_atom": 22.88, "magnetic_order": "none", "formation_energy_with_spin_orbit_eV_per_atom": -0.203, "band_gap_with_spin_orbit_eV": 0.0, "states_at_fermi_level_with_spin_orbit_per_eV_per_atom": 0.38, "dimensions_of_bonding": 3, "is_polar": false, "nearest_neighbours_Å": {"Au–Sn": 2.84, "Sn–S": 2.86}, "neighbours": {"Au": "6 Sn at 2.84 Å [octahedron, angles 85 to 95°]", "Sn": "3 Au at 2.84 Å and 3 S at 2.86 Å", "S": "6 Sn at 2.86 Å [SSn₆ octahedron, angles 84 to 96°]"}, "shortest_distances_of_other_pairs_Å": {"Au–Au": 3.83, "Sn–Sn": 3.83}, "lowest_mixture_of_other_formulas": [{"formula": "AuSn", "space_group": "P6_3/mmc", "share_of_atoms": 0.5, "formation_energy_eV_per_atom": -0.13, "structure_is_from": "the Materials Project"}, {"formula": "SnS", "space_group": "Pnma", "share_of_atoms": 0.5, "formation_energy_eV_per_atom": -0.488, "structure_is_from": "the Materials Project"}], "energy_above_that_mixture_meV_per_atom": 102}, "structure": {"cell": {"a": 3.834, "c": 21.564}, "sites": [["Au", "3a", 0, 0, 0], ["Sn", "6c", 0, 0, 0.2509], ["S", "3b", 0, 0, 0.5]], "relaxed_in": "r²SCAN", "before_relaxation": {"source": "a calculated one from the Alexandria database", "space_group": "R-3m", "cell": {"a": 3.877, "c": 21.794}, "sites": [["Au", "3a", 0, 0, 0], ["Sn", "6c", 0, 0, 0.2496], ["S", "3b", 0, 0, 0.5]]}}, "notes_on_the_results": {"notes": ["Through its 3 S, Sn shares edges with 3 Sn, and corners with 9 Sn (Sn–S–Sn 84 to 180°). That count leaves out Au.", "No moments survive from a start with parallel spins."]}, "run_times": {"relaxation_and_ground_state": ["The learned potential PET-MAD, first guess at the structure, which DFT may not use (4 atoms): 10 s on 4 vCPUs (AMD EPYC).", "r²SCAN single point, 3 runs (4 atoms): from 5 s (432 k-points, light settings) to 7 s (432 k-points, spin-polarised, light settings) on 4 vCPUs (AMD EPYC), summing to 18 s.", "r²SCAN relaxation (4 atoms, 400 k-points, 6 steps): 13 s on 4 vCPUs (AMD EPYC).", "r²SCAN relaxation (4 atoms, 2,700 k-points, 6 steps): 13 s on 16 vCPUs (AMD EPYC).", "r²SCAN single point with band energies (4 atoms, 500 k-points, bands at 266 k-points): 10 s on 4 vCPUs (AMD EPYC).", "r²SCAN single point with density of states (4 atoms, 1,728 k-points): 15 s on 4 vCPUs (AMD EPYC).", "r²SCAN+SOC single point with density of states (4 atoms, 1,728 k-points): 18 s on 16 vCPUs (AMD EPYC).", "Together these used 13 vCPU-minutes."]}}